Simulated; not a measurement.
{"formula": "Sr4Te2SeS", "space_group": "P2/m", "property": "effective masses", "method": {"name": "r²SCAN+rVV10 without spin–orbit coupling or phonons, as the bare bands' conductivity masses, averaged over each edge's carriers at 300 K", "program": "The DFT code and BoltzTraP2 26.3.1", "known_error": "In our tests against HSE06 with spin–orbit coupling, r²SCAN's mean masses were 8% off for the electrons of 12 semiconductors and 13% off for the holes of nine, which were mostly too light."}, "notes": ["A carrier's mass is the harmonic mean over directions.", "The distance to the next band is the least at one k-point, among the states within 0.1 eV of the edge.", "Spin–orbit coupling on its heavy atoms can change the masses markedly.", "Coordinates of k are in the reciprocal axes of the conventional cell.", "The remaining notes are on the crystal's structure and ground state.", "The gap in r²SCAN+rVV10 is typically 20 to 30% too narrow, by our tests.", "With spin–orbit coupling a gap in r²SCAN+rVV10 is usually too narrow, so it needn't be nearer the real one than the gap without."], "structure": {"cell": {"a": 7.82, "b": 4.514, "c": 7.861, "beta": 109.36}, "sites": [["Sr", "2m", 0.2478, 0, 0.7316], ["Sr", "2n", 0.2606, 0.5, 0.2706], ["Te", "1a", 0, 0, 0], ["Te", "1e", 0.5, 0.5, 0], ["Se", "1f", 0, 0.5, 0.5], ["S", "1g", 0.5, 0, 0.5]], "relaxed_in": "r²SCAN+rVV10", "starting_structure": "a calculated one from the Alexandria database"}, "values": {"electron_mass_mₑ": 0.4, "electron_masses_by_direction_mₑ": {"at 12° from [10−1]": 0.39, "along b": 0.4, "at 12° from [101]": 0.41}, "electron_density_of_states_mass_mₑ": 0.82, "effective_density_of_conduction_states_at_300_K_per_cm3": 1.9e+19, "conduction_bottom_at": "zone-boundary point k = (0.5, 0.5, −0.5)", "distance_to_the_next_conduction_band_eV": 0.01, "hole_mass_mₑ": 0.73, "hole_masses_by_direction_mₑ": {"along b": 0.59, "at 3° from a": 0.65, "at 3° from the normal to the ab plane": 1.2}, "hole_density_of_states_mass_mₑ": 1.0, "effective_density_of_valence_states_at_300_K_per_cm3": 2.6e+19, "valence_top_at": "Γ", "distance_to_the_next_valence_band_eV": 0.0}, "ground_state": {"method": "r²SCAN+rVV10", "program": "dft", "energy_above_hull_meV_per_atom": 32, "magnetic_order": "none"}, "notes_on_the_results": {"notes": ["The conduction band comes within 0.02 eV of its bottom at Γ too."]}, "run_times": {"this_property": ["r²SCAN+rVV10 single point with band energies, 5 runs (8 atoms, 32 k-points): from 9 s (bands at 72 k-points) to 14 s (bands at 320 k-points) on 16 vCPUs (AMD EPYC), summing to 55 s.", "r²SCAN+rVV10 single point with band energies (8 atoms, 32 k-points, bands at 46 k-points): 14 s on 4 vCPUs (AMD EPYC).", "BoltzTraP2, band interpolation and Boltzmann transport (8 atoms, 5 bands, 631 irreducible k-points): 36 s on 4 vCPUs (AMD EPYC).", "Together these used 18 vCPU-minutes."]}}